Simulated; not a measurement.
{"material": "amorphous SiO₂/largely crystalline HfO₂ with an oxide layer of 75% Sm and 25% Ta", "family": "dipole layers between amorphous silica and largely crystalline hafnia", "design": {"dopant": "Sm", "codopant": "Ta", "share": 25}, "added_cations_1e14_per_cm2": {"Sm": 5.44, "Ta": 1.81}, "method": "Learned potentials made this structure. NEP89 quenched the two films, and PET-MAD relaxed them, and then, with every mass set to 25 u, melted the middle of the stack at 5000 K, held it at 3200 K for 4.5 ps, cooled it to 1400 K in 9 ps and then to 100 K, and relaxed it. r²SCAN in our DFT code at 500 eV (PAW, Γ point, dipole correction) then relaxed it for up to 12 steps, towards 0.12 eV/Å. Atoms tagged 0 stayed where the potentials put them, and those tagged 2 moved as one body. The undoped stacks' and crystalline oxides' values were calculated beforehand in our DFT code, with the same PAW files. A threshold shift is the vacuum step of a blank, which is the same stack with a layer of HfO₂, less this stack's. The learned potential is poor for open 4f shells, so it melted Y in place of Sm, and only the DFT relaxation tells the two apart. There Sm is trivalent, with its 4f electrons held in the core, so their levels are left out of the gap.", "check_against_measurements": "This method missed its check: for six elements, differences between mean shifts were 0.32 V off, where 0.25 was allowed and predicting no change gives 0.44. That supports a large change's direction, and not its size. The other quantities are unchecked. No measured shift was compared for Sm.", "limits": "There is no silicon channel, gate metal or fixed charge, and the layer was put at the interface by hand. The potentials have no explicit long-range electrostatics. PET-MAD's energies favour large dipoles more than r²SCAN's do, so it probably exaggerates differences between layers. The slab's free faces can set its gap. The melt's height is fixed by an assumed volume for each oxide, which the added thickness mostly repeats.", "note": "This is one small glass. Its step scatters from glass to glass by 0.6 to 1.2 V, depending on the layer, so only the mean of many is a prediction. A state's shares are as our DFT code divides it among the atoms, and another division would give other shares.", "caution": "Some of these results are doubtful; see the notes after them.", "zero_of_the_shifts": "The blank only adds HfO₂ to HfO₂, which should shift nothing, yet its vacuum step lies 0.26 ± 0.05 V from that of the stack with no layer, for an unknown cause. So the zero of these shifts is unsure by about that much, and those from the blank were mostly more negative than the measured ones.", "threshold_shift_of_all_cells_V": {"mean": -0.351, "standard_error": 0.07, "cells": 128, "mean_from_the_stack_with_no_layer": -0.087}, "r2SCAN": {"vacuum_step_hafnia_less_silica_eV": -1.594, "slab_gap_eV": 4.2, "highest_filled_state_shares": {"O": 0.93, "Si": 0.01, "Hf": 0.0, "Sm": 0.05, "Ta": 0.0}, "lowest_empty_state_shares": {"O": 0.44, "Si": 0.0, "Hf": 0.12, "Sm": 0.05, "Ta": 0.39}, "threshold_shift_V": 0.304, "largest_force_left_eV_per_angstrom": 0.14, "dopants": {"Sm": {"effective_coordination_number": 5.44, "oxygen_bond_angstrom": 2.343, "share_of_its_oxygens_on_Si": 0.3, "share_of_its_oxygens_on_Hf": 0.48}, "Ta": {"effective_coordination_number": 4.61, "oxygen_bond_angstrom": 1.901, "share_of_its_oxygens_on_Si": 0.0, "share_of_its_oxygens_on_Hf": 0.7}}, "Si_O_Si_bridges": 45, "oxygens_on_one_Si": 6, "O_O_bonds": 0}, "structure_from_the_learned_potentials": {"cell_angstrom": [10.5, 10.5, 30.0], "elements": "O Si O Si O O O Si Si Si Si O O O O O O O Si O O O O O O O O Si Si O O O Si Si Si Si O O O O O Si O Si Si O O Si O O O Si Si Si O O Si O O O O O O O O O O Si Si O O Si O O O Hf Hf O O O O Hf Hf O O Hf O O O Hf Hf O Hf O O O O O O Hf Hf Hf O Hf Hf O O O O O O O O O Hf Hf Hf O O O O Hf Hf O O O Hf O O Hf O Hf Hf O Hf O O O O Hf O O O O Sm O Ta O O Sm O O O Ta Sm O Sm O O O Sm O Sm O O O", "tags": "0001110010001000011100110010001011000011000011100001111111001111101111101221112211222212211111211122221112111111111222212222221111212121221222221111111111111111111111", "positions_angstrom": [[5.39, 8.342, 6.054], [2.246, 3.444, 6.137], [2.34, 6.485, 8.121], [3.06, 7.33, 11.786], [9.139, 5.412, 10.888], [5.077, 0.162, 12.748], [1.194, 2.421, 5.42], [0.856, 8.887, 6.636], [7.817, 4.797, 10.239], [4.861, 2.137, 6.752], [2.404, 6.354, 6.492], [0.125, 1.775, 7.745], [9.73, 9.282, 10.567], [1.341, 10.381, 6.198], [5.27, 7.155, 8.369], [6.27, 3.005, 6.764], [5.158, 4.375, 8.612], [3.285, 3.791, 10.419], [2.132, 0.922, 11.12], [4.339, 6.283, 11.886], [3.773, 2.955, 5.845], [7.704, 4.504, 8.648], [9.379, 0.619, 12.446], [2.99, 4.315, 13.284], [3.962, 6.274, 6.124], [1.108, 8.76, 8.233], [2.666, 7.812, 10.266], [6.443, 4.4, 7.617], [5.823, 9.786, 6.667], [7.312, 9.922, 6.078], [7.499, 0.029, 10.811], [1.628, 7.661, 5.897], [5.82, 5.756, 12.19], [6.433, 2.853, 11.72], [0.986, 2.712, 8.725], [5.941, 8.342, 9.225], [6.418, 5.698, 6.625], [5.719, 9.681, 8.296], [5.383, 2.418, 10.606], [10.036, 8.692, 13.229], [4.353, 1.982, 8.303], [0.433, 1.247, 6.241], [5.031, 0.62, 6.194], [8.786, 10.09, 6.631], [10.241, 9.783, 12.054], [5.306, 8.737, 10.666], [3.552, 8.681, 12.53], [1.553, 7.498, 9.135], [9.752, 8.802, 6.368], [9.444, 0.815, 5.779], [1.853, 4.984, 5.802], [2.467, 3.703, 11.885], [0.155, 5.112, 10.444], [4.418, 9.739, 11.637], [1.249, 10.277, 11.836], [2.34, 2.114, 12.201], [7.776, 0.393, 12.401], [7.741, 3.347, 10.95], [0.121, 3.906, 9.372], [8.699, 10.322, 8.246], [7.558, 8.255, 9.419], [6.61, 5.756, 10.774], [5.838, 4.104, 12.634], [0.451, 6.56, 9.805], [1.505, 1.655, 9.827], [2.088, 3.343, 7.736], [1.059, 4.462, 11.605], [8.393, 9.638, 9.717], [4.467, 3.15, 9.464], [7.012, 1.808, 12.82], [3.491, 0.178, 10.678], [5.295, 6.881, 6.767], [5.684, 8.604, 15.471], [7.76, 0.58, 24.576], [7.432, 9.33, 22.763], [4.989, 5.93, 20.34], [5.258, 2.468, 17.095], [7.865, 7.552, 16.949], [10.201, 0.585, 24.525], [4.904, 9.337, 22.567], [0.594, 0.555, 20.967], [1.812, 4.091, 18.509], [1.07, 4.08, 23.052], [2.51, 4.079, 24.578], [4.951, 7.585, 24.525], [8.906, 5.83, 24.152], [8.515, 6.226, 19.187], [7.76, 4.08, 24.58], [2.183, 2.33, 22.764], [7.124, 2.474, 20.416], [4.594, 7.34, 16.522], [4.644, 3.162, 15.32], [3.333, 4.742, 15.166], [4.532, 0.691, 16.934], [2.51, 0.579, 24.578], [3.609, 2.846, 18.248], [5.191, 5.489, 15.908], [5.992, 9.143, 18.666], [7.432, 2.332, 22.764], [3.655, 5.83, 24.153], [3.656, 9.329, 24.151], [6.32, 4.082, 23.053], [1.779, 6.765, 12.5], [9.904, 5.412, 20.361], [5.069, 9.429, 20.417], [2.182, 9.33, 22.763], [5.679, 6.501, 18.479], [8.554, 8.914, 19.59], [8.773, 3.797, 20.821], [3.514, 10.416, 19.773], [3.194, 5.45, 19.404], [6.039, 4.197, 20.874], [1.327, 2.045, 18.88], [0.989, 4.107, 20.827], [10.377, 2.372, 20.352], [1.069, 0.58, 23.052], [8.906, 2.331, 24.153], [10.201, 4.086, 24.522], [10.155, 2.337, 22.568], [6.302, 7.546, 20.832], [7.761, 7.58, 24.577], [1.07, 7.58, 23.05], [8.906, 9.33, 24.152], [2.51, 7.579, 24.576], [10.154, 9.34, 22.566], [10.154, 5.839, 22.566], [2.903, 0.902, 18.235], [1.839, 0.21, 16.619], [6.253, 0.641, 20.917], [2.244, 7.364, 19.303], [2.182, 5.829, 22.763], [10.192, 9.316, 20.513], [6.32, 7.58, 23.052], [8.757, 1.494, 19.595], [6.319, 0.58, 23.051], [3.031, 6.754, 15.296], [7.433, 5.83, 22.766], [10.201, 7.585, 24.522], [6.674, 2.748, 18.512], [3.655, 2.329, 24.154], [4.905, 2.336, 22.569], [4.95, 4.084, 24.524], [4.951, 0.582, 24.524], [4.904, 5.839, 22.568], [8.59, 2.351, 17.392], [3.179, 8.032, 17.742], [0.361, 9.745, 17.116], [1.923, 4.376, 16.546], [0.764, 6.017, 18.715], [6.708, 4.224, 14.881], [6.864, 1.944, 15.878], [3.767, 7.696, 20.561], [9.445, 6.368, 14.849], [7.259, 7.722, 18.735], [0.839, 7.279, 14.274], [10.123, 3.844, 18.57], [5.673, 0.197, 14.784], [0.658, 7.552, 20.873], [9.418, 0.334, 16.879], [8.263, 4.256, 16.341], [7.855, 7.858, 14.546], [6.634, 6.324, 13.47], [9.5, 5.886, 17.024], [7.432, 9.853, 13.609], [0.227, 8.127, 16.289], [0.919, 9.236, 18.875]]}, "structure_after_r2SCAN": {"cell_angstrom": [10.5, 10.5, 30.0], "elements": "O Si O Si O O O Si Si Si Si O O O O O O O Si O O O O O O O O Si Si O O O Si Si Si Si O O O O O Si O Si Si O O Si O O O Si Si Si O O Si O O O O O O O O O O Si Si O O Si O O O Hf Hf O O O O Hf Hf O O Hf O O O Hf Hf O Hf O O O O O O Hf Hf Hf O Hf Hf O O O O O O O O O Hf Hf Hf O O O O Hf Hf O O O Hf O O Hf O Hf Hf O Hf O O O O Hf O O O O Sm O Ta O O Sm O O O Ta Sm O Sm O O O Sm O Sm O O O", "tags": "0001110010001000011100110010001011000011000011100001111111001111101111101221112211222212211111211122221112111111111222212222221111212121221222221111111111111111111111", "positions_angstrom": [[5.39, 8.342, 6.054], [2.246, 3.444, 6.137], [2.34, 6.485, 8.121], [3.146, 7.335, 11.628], [9.171, 5.396, 10.91], [5.105, 0.177, 12.684], [1.194, 2.421, 5.42], [0.856, 8.887, 6.636], [7.859, 4.8, 10.222], [4.861, 2.137, 6.752], [2.404, 6.354, 6.492], [0.125, 1.775, 7.745], [9.712, 9.251, 10.576], [1.341, 10.381, 6.198], [5.27, 7.155, 8.369], [6.27, 3.005, 6.764], [5.158, 4.375, 8.612], [3.286, 3.763, 10.398], [2.146, 0.887, 11.082], [4.404, 6.299, 11.756], [3.773, 2.955, 5.845], [7.704, 4.504, 8.648], [9.408, 0.594, 12.451], [3.017, 4.287, 13.202], [3.962, 6.274, 6.124], [1.108, 8.76, 8.233], [2.741, 7.9, 10.15], [6.443, 4.4, 7.617], [5.823, 9.786, 6.667], [7.312, 9.922, 6.078], [7.522, 0.069, 10.791], [1.628, 7.661, 5.897], [5.841, 5.728, 12.124], [6.434, 2.824, 11.627], [0.986, 2.712, 8.725], [5.941, 8.342, 9.225], [6.418, 5.698, 6.625], [5.719, 9.681, 8.296], [5.403, 2.352, 10.529], [10.123, 8.644, 13.21], [4.353, 1.982, 8.303], [0.433, 1.247, 6.241], [5.031, 0.62, 6.194], [8.786, 10.09, 6.631], [10.263, 9.754, 12.045], [5.335, 8.727, 10.674], [3.552, 8.658, 12.483], [1.553, 7.498, 9.135], [9.752, 8.802, 6.368], [9.444, 0.815, 5.779], [1.853, 4.984, 5.802], [2.464, 3.641, 11.845], [0.185, 5.092, 10.463], [4.431, 9.74, 11.609], [1.263, 10.244, 11.788], [2.361, 2.058, 12.182], [7.795, 0.408, 12.386], [7.763, 3.339, 10.91], [0.121, 3.906, 9.372], [8.699, 10.322, 8.246], [7.558, 8.262, 9.418], [6.672, 5.778, 10.735], [5.786, 4.076, 12.479], [0.485, 6.543, 9.829], [1.511, 1.652, 9.816], [2.088, 3.343, 7.736], [1.016, 4.341, 11.624], [8.394, 9.643, 9.71], [4.47, 3.14, 9.443], [7.06, 1.857, 12.784], [3.502, 0.156, 10.633], [5.295, 6.881, 6.767], [5.781, 8.39, 15.446], [7.957, 0.563, 24.386], [7.629, 9.313, 22.573], [5.206, 5.908, 20.172], [5.436, 2.663, 16.979], [8.12, 7.512, 16.808], [10.398, 0.568, 24.336], [5.1, 9.32, 22.377], [0.843, 0.538, 20.784], [1.984, 4.057, 18.404], [1.266, 4.063, 22.862], [2.706, 4.062, 24.388], [5.147, 7.568, 24.335], [9.102, 5.813, 23.962], [8.69, 6.179, 19.068], [7.957, 4.063, 24.39], [2.379, 2.313, 22.574], [7.322, 2.454, 20.245], [4.821, 6.997, 16.423], [4.654, 2.705, 15.053], [3.465, 4.38, 15.091], [4.82, 0.784, 17.018], [2.707, 0.562, 24.388], [3.76, 2.901, 18.1], [5.352, 4.861, 16.079], [6.241, 9.133, 18.514], [7.629, 2.315, 22.575], [3.851, 5.813, 23.963], [3.852, 9.312, 23.962], [6.516, 4.065, 22.863], [1.847, 6.656, 12.182], [10.081, 5.37, 20.211], [5.278, 9.423, 20.231], [2.379, 9.313, 22.574], [5.915, 6.446, 18.305], [8.816, 8.865, 19.41], [8.96, 3.756, 20.676], [3.709, 10.391, 19.613], [3.419, 5.419, 19.24], [6.235, 4.177, 20.693], [1.484, 2.013, 18.684], [1.196, 4.068, 20.661], [10.566, 2.338, 20.19], [1.265, 0.563, 22.862], [9.103, 2.314, 23.964], [10.398, 4.069, 24.332], [10.352, 2.32, 22.378], [6.518, 7.523, 20.649], [7.957, 7.563, 24.387], [1.266, 7.564, 22.86], [9.102, 9.313, 23.962], [2.706, 7.562, 24.386], [10.35, 9.322, 22.376], [10.35, 5.822, 22.377], [3.121, 0.907, 18.086], [2.186, 0.104, 16.428], [6.446, 0.621, 20.734], [2.469, 7.31, 19.135], [2.379, 5.812, 22.573], [10.446, 9.31, 20.322], [6.516, 7.563, 22.862], [8.954, 1.41, 19.485], [6.516, 0.563, 22.861], [3.407, 6.391, 15.112], [7.629, 5.812, 22.576], [10.398, 7.568, 24.333], [6.91, 2.762, 18.351], [3.852, 2.312, 23.964], [5.101, 2.319, 22.379], [5.147, 4.067, 24.335], [5.147, 0.565, 24.334], [5.1, 5.822, 22.378], [8.841, 2.14, 17.202], [3.402, 7.841, 17.504], [0.718, 9.578, 16.884], [1.947, 4.295, 16.412], [0.974, 5.968, 18.62], [7.029, 3.94, 14.61], [7.02, 1.897, 15.774], [3.995, 7.679, 20.356], [9.578, 6.208, 14.63], [7.497, 7.712, 18.579], [1.031, 7.036, 14.094], [10.292, 3.819, 18.48], [5.603, 0.169, 14.837], [0.905, 7.562, 20.7], [9.723, 0.081, 16.65], [8.63, 4.046, 16.072], [7.995, 7.817, 14.431], [6.642, 6.22, 13.437], [9.766, 5.758, 16.88], [7.44, 9.876, 13.575], [0.58, 7.892, 16.189], [1.19, 9.206, 18.685]]}, "notes_on_the_results": {"known_limit": "Where our DFT code holds a lanthanide's 4f shell in the core, it uses pslibrary's PAW files with an added f projector. That projector was set by agreement with VASP, so a repeat in VASP isn't wholly independent. "}, "run_times": ["melt and quench of 2 cells with the learned potential PET-MAD, 64 runs (166 atoms): 3,091 to 5,809 s each on 4 vCPUs (AMD EPYC, Intel Xeon).", "r²SCAN relaxation in our DFT code, 128 runs (166 atoms): 147 to 1,119 s each on 16 vCPUs (AMD EPYC, Intel Xeon).", "HSE06 single point in our DFT code, 4 runs (166 atoms): 480 to 665 s each on 16 vCPUs (AMD EPYC)."]}